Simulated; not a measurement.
{"formula": "InAlWO6", "space_group": "P-31c", "property": "lattice thermal conductivity", "of": {"temperature_K": 600}, "method": {"name": "the phonons' Boltzmann equation with three-phonon, four-phonon and isotope scattering, and wave-like tunnelling between branches, on forces from r²SCAN", "program": "The DFT code, phono3py 4.13 and FourPhonon 1.3, with our own scripts for the force constants", "known_error": "In our test of r²SCAN near 300 K on 44 crystals that are bonded in three dimensions, it lay typically 13% above single crystals' measured values and 50% above polycrystals', and one in ten was off by a factor of 2."}, "notes": ["The crystal is taken as perfectly ordered, and any mixing of its elements on one kind of site, as in a solid solution, would usually lower the conductivity, and greatly if their masses differ widely.", "The conductivity is a mean over directions, for the perfect lattice as it is at 0 K, whether or not that survives to this temperature.", "The force constants were fitted to the forces in 78 randomly displaced supercells, with Born charges found by perturbation theory with r²SCAN.", "The strongest bonds set the cubic forces' share, which says little of a loosely held atom.", "The carriers' medians are weighted by the heat that each mode carries, and that of the free path needn't be the product of the other two. These medians follow whichever modes still carry the heat, so more scattering can raise them.", "Branches are counted from the lowest at each wavevector.", "The phonons' mesh has 405 wavevectors, and a listed mode's share of the heat is that of all its equivalent wavevectors together. The modes nearest Γ also stand for the longer waves that the mesh misses, so their shares, and those of the lowest frequencies, depend on the mesh.", "Tunnelling between branches is in the conductivity, and is left out of the shares of the heat and of the medians.", "Wavevectors q are in the reciprocal axes of the conventional cell.", "The values leave out spin–orbit coupling.", "The remaining notes are on the crystal's structure and ground state.", "In a wide-gap oxide of Ti, V, Nb, Ta, Mo or W, the gap in r²SCAN is typically 0 to 15% below the measured edge of absorption, by our tests."], "structure": {"cell": {"a": 4.982, "c": 9.185}, "sites": [["In", "2b", 0, 0, 0], ["Al", "2c", "1/3", "2/3", 0.25], ["W", "2d", "2/3", "1/3", 0.25], ["O", "12i", 0.0027, 0.36, 0.1375]], "relaxed_in": "r²SCAN", "starting_structure": "a calculated one from the Alexandria database"}, "values": {"conductivity_W_per_m_K": 4.1, "conductivity_by_axis_W_per_m_K": {"a": 4.3, "b": 4.3, "c": 3.8}, "isotopically_pure_conductivity_W_per_m_K": 4.1, "conductivity_in_100_nm_grains_W_per_m_K": 3.2, "conductivity_by_axis_within_one_100_nm_grain_W_per_m_K": {"a": 3.4, "b": 3.4, "c": 2.9}, "frequency_below_which_heat_is_carried_in_100_nm_grains_cm-1": {"50%": 80, "90%": 258}, "percent_of_heat_by_the_lowest_three_branches_in_100_nm_grains": 57, "lattice_thermal_diffusivity_mm2_per_s": 1.2, "isochoric_heat_capacity_MJ_per_m3_K": 3.43, "heat_carriers": {"median_free_path_nm": 19, "median_speed_km_per_s": 3.0, "median_lifetime_ps": 5.3, "percent_of_heat_capacity_that_carries_half_the_heat": 0.58}, "frequency_below_which_heat_is_carried_cm-1": {"50%": 71, "90%": 201}, "percent_of_heat_by_frequency_cm-1": {"0 to 50": 25, "50 to 100": 46, "100 to 150": 14, "150 to 200": 5, "200 to 250": 2, "250 to 300": 2, "300 to 350": 2, "over 350": 4}, "percent_of_heat_by_branch": {"1": 20, "2": 19, "3": 27, "4": 5, "5": 9, "6": 3, "7 to 54": 17}, "modes_that_carry_the_most_heat": [{"branch": 3, "at": "q = (1/9, 0, 0)", "equivalent_wavevectors": 6, "frequency_cm-1": 60, "speed_km_per_s": 6.8, "lifetime_ps": 14, "percent_of_heat": 10.3}, {"branch": 1, "at": "q = (1/9, 0, 1/5)", "equivalent_wavevectors": 12, "frequency_cm-1": 37, "speed_km_per_s": 3.0, "lifetime_ps": 27, "percent_of_heat": 6.9}, {"branch": 3, "at": "q = (0, 0, 1/5)", "equivalent_wavevectors": 2, "frequency_cm-1": 41, "speed_km_per_s": 5.5, "lifetime_ps": 38, "percent_of_heat": 5.6}, {"branch": 3, "at": "q = (1/9, 0, 1/5)", "equivalent_wavevectors": 12, "frequency_cm-1": 71, "speed_km_per_s": 6.2, "lifetime_ps": 5.3, "percent_of_heat": 5.5}, {"branch": 2, "at": "q = (1/9, 0, 1/5)", "equivalent_wavevectors": 12, "frequency_cm-1": 40, "speed_km_per_s": 3.5, "lifetime_ps": 12, "percent_of_heat": 4.0}, {"branch": 2, "at": "q = (1/9, 0, 0)", "equivalent_wavevectors": 6, "frequency_cm-1": 33, "speed_km_per_s": 3.7, "lifetime_ps": 17, "percent_of_heat": 3.7}, {"branch": 1, "at": "q = (1/9, 0, 0)", "equivalent_wavevectors": 6, "frequency_cm-1": 28, "speed_km_per_s": 3.3, "lifetime_ps": 16, "percent_of_heat": 2.9}, {"branch": 5, "at": "q = (1/9, 0, 2/5)", "equivalent_wavevectors": 12, "frequency_cm-1": 95, "speed_km_per_s": 4.9, "lifetime_ps": 4.4, "percent_of_heat": 2.3}], "heat_capacity_weighted_anharmonic_linewidth_percent_of_frequency": 3.9, "cubic_forces_at_classical_thermal_displacements_percent_of_harmonic": 19, "four_phonon_percent_of_heat_carrying_phonons_scattering": 7, "tunnelling_percent_of_conductivity": 15}, "ground_state": {"method": "r²SCAN", "program": "dft", "energy_above_hull_meV_per_atom": 12, "magnetic_order": "none"}, "notes_on_the_results": {"notes": ["The conductivity would be 6% higher without four-phonon scattering, and 1% higher in the relaxation-time approximation.", "Our own correction for the longest sound waves, which phono3py's mesh samples poorly, gives 14% of the conductivity.", "The grains' walls are taken to scatter every phonon. The conductivity in grains includes 0.61 W/(m K) of tunnelling, which was calculated again with the walls' scattering added to the modes' widths. The values by axis within one grain include tunnelling.", "Tunnelling isn't calculated again for the mean values without four-phonon scattering and with one isotope of each element, but is held at 0.61 W/(m K).", "By the fitted force constants, the lowest optical mode at Γ is 104 cm⁻¹, moving the atoms mostly perpendicular to c, with 65% of its kinetic energy on W and 27% on O; and the lowest mode of the waves that double the cell, at A, is 58 cm⁻¹, moving the atoms mostly perpendicular to c, with 45% of its kinetic energy on W, 26% on In and 22% on O. A mode can be low because its atoms are heavy, so these shares needn't show which atom is held most loosely.", "A separate calculation of its harmonic spectrum, by frozen waves, found no imaginary mode at its own wavevectors."]}, "run_times": {"this_property": ["Drawing of randomly displaced supercells: 2 s on 4 vCPUs (AMD EPYC).", "r²SCAN single point, 66 runs: from 7 s (72 atoms, 6 k-points) to 26 s (90 atoms, 2×2×2 k-mesh) on 16 vCPUs (AMD EPYC), summing to 13 min.", "r²SCAN single point, 16 runs (54 atoms): from 16 s (6 k-points) to 26 s (2×2×2 k-mesh) on 4 vCPUs (AMD EPYC), summing to 5.6 min.", "r²SCAN DFPT permittivity and Born charges with their ground state (18 atoms, 75 k-points, further k-points of its own for the field's response): 14 s on 16 vCPUs (AMD EPYC).", "phono3py and FourPhonon, phonon Boltzmann transport with three-phonon scattering and randomly sampled four-phonon processes, after a fit of force constants to given forces (18 atoms, 405 three-phonon q-points): 3.3 min on 16 vCPUs (Intel Xeon).", "Together these used 4.8 vCPU-hours."]}}